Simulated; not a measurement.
{"formula": "NdCo2B2", "space_group": "P2_1/c", "property": "optical response and colour of a metal", "method": {"name": "r²SCAN", "program": "our DFT code", "known_error": "In our tests on 21 metals, its reflectance near 633 nm missed the measured one by 4 percentage points in the median, but by 19 to 28 in copper, TiN and AuAl₂, and in an earlier test by 38 in VN."}, "notes": ["The spectrum is that of independent particles, without local fields or spin–orbit coupling. The free electrons' damping isn't calculated, but taken as 0.1 eV. The transitions between bands are smeared by 0.1 eV, and their lifetimes, which would smooth peaks and dips, are left out.", "A reflectance is a flat surface's at normal incidence, and the colour is that of its mirror reflection in daylight. They and ε are means over polarisations. The film is free-standing and has that mean ε, and the sunlight is AM1.5G. The sphere is far smaller than the wavelength, and a value for a range is a mean over photon energy.", "The 4f electrons of Nd are held in the core, so every transition from or to them is missing.", "The lowest plasmon is taken as the first energy at which ε₁ rises through zero with an ε₂ under 2, or under 5 if that zero is sharp. The strongest peak of energy loss can lie far higher. Over 8 eV ε₁ often grazes zero, so the plasmon can be many eV wide, and another zero could have counted. Its energy hasn't been tested against measurement.", "The remaining notes are on the crystal's structure and ground state.", "A measured crystal that otherwise matches it is reported with a distortion to a lower symmetry, which the calculated one lacks.", "A real form can lie above another if it is made at high pressure or temperature. DFT can also misrank two forms, as r²SCAN puts rutile above anatase, and hcp Co above bcc.", "Nd is calculated as trivalent, with its 4f electrons held in the core, so their moment and levels are left out. Its PAW file is pslibrary's, regenerated with an added f projector that was set by agreement with VASP.", "r²SCAN puts the magnetic metals Cr, Fe and Co too low in energy beside many of their compounds, so one that has been made can seem unstable, most of all where that element is among its competing phases."], "caution": "The crystal's structure or ground state is in some doubt; see the notes after the results.", "structure": {"cell": {"a": 6.741, "b": 5.75, "c": 6.443, "beta": 92.83}, "sites": [["Nd", "4e", 0.2461, 0.1216, 0.4895], ["Co", "4e", 0.1338, 0.6748, 0.3107], ["Co", "4e", 0.3821, 0.6046, 0.6119], ["B", "4e", 0.0728, 0.5674, 0.6035], ["B", "4e", 0.4256, 0.6441, 0.3145]], "relaxed_in": "r²SCAN", "starting_structure": "a measured one from the Crystallography Open Database"}, "values": {"unscreened_plasma_energy_of_free_electrons_eV": 2.12, "least_unscreened_plasma_energy_over_polarisations_eV": 1.41, "polarisation_of_plasmon_and_onset": "in the direction in which the crystal conducts best", "lowest_plasmon_eV": 15.15, "interband_onset_eV": null, "reflectance_percent": {"450 nm": 45, "550 nm": 53, "633 nm": 57, "650 nm": 57}, "permittivity_at_633_nm": {"ε1": -1.7, "ε2": 22}, "interband_ε2": {"0.5 eV": 59, "0.75 eV": 38, "1 eV": 33, "1.25 eV": 27, "1.5 eV": 29, "2 eV": 21, "3 eV": 10, "5 eV": 8.4}, "plasmonic_quality_−ε1/ε2_at_633_nm": 0.08, "colour_CIELAB": {"L*": 78, "a*": -1, "b*": 8, "C*": 8}, "sunlight_absorbed_by_an_opaque_piece_percent": 45, "daylight_through_a_10_nm_film_percent": 26, "width_of_hyperbolic_range_eV": 0.0, "absorption_of_a_small_sphere_in_water_um2_per_um3": {"400 to 700 nm": 19, "700 to 1350 nm": 4.7}, "mean_interband_ε2_from_800_to_2500_nm": 35}, "ground_state": {"method": "r²SCAN", "program": "our DFT code", "energy_above_hull_meV_per_atom": 57, "magnetic_order_without_4f_moments": "none"}, "notes_on_the_results": {"notes": ["The free electrons' plasma energy is 2.12 eV (2.6 along b, 2.2 perpendicular to the ab plane and 1.4 along a). The plasmon is given for light polarised in the direction in which the crystal conducts best. That polarisation's ε₁ first rises through zero at 0.88 eV, but with an ε₂ of 37 that is too damped to count as a plasmon. The lowest zero that is sharp, or has little loss, is the plasmon at 15.15 eV.", "For light polarised in the direction in which the crystal conducts best, the ε₂ of the transitions between bands is already over 1 at 0.3 eV, the lowest energy that is looked at, so no onset is given. A clear window, in which it stays under 1 just above the plasmon, is looked for only where the plasmon lies under 5 eV.", "At 633 nm, by axis, ε is −3.5 + 20i at 37° from c, −3.3 + 21i along b and 1.6 + 24i at 34° from a.", "The absorption of a small sphere of it in water has no strong, clear peak between 0.5 and 5 eV, but rises to 46 μm² per μm³ by 5 eV. The sphere's plasmon needs ε₁ near −3.5 and a small ε₂.", "From 5.29 eV to 6.69 eV, ε₁ is negative for one polarisation and positive for another, and that is the widest of several such stretches. But to count as hyperbolic it has to be larger in size than ε₂ in both, and no such range is 0.05 eV wide. Within that stretch it comes nearest at 5.88 eV, where ε is −0.89 + 7.2i at 12° from c and 1.1 + 8.2i along b.", "The remaining notes are on the crystal's structure and ground state.", "The crystal's relaxation began in space group P-1 with 20 atoms in the primitive cell, and ended within 0.03 Å of the higher symmetry of space group P2_1/c.", "The crystal lies 57 meV per atom above another structure of this formula, one from the Materials Project in space group I4/mmm."]}, "run_times": {"this_property": ["Our DFT code, r²SCAN single point with independent-particle optics (20 atoms, 250 k-points, 244 bands, k·p interpolation between the k-points): 2.3 min on 16 vCPUs (AMD EPYC)."]}}